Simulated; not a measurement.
{"material": "amorphous Si₃₇Al₃₆Sc₂₇ oxynitride with 25% N", "family": "silicate, aluminate and oxynitride glasses", "design": {"Al": 36, "Mg": 0, "Sr": 0, "La": 0, "Y": 0, "Sc": 27, "Ta": 0, "Ti": 0, "nitrogen": 25}, "nominal_atomic_percent": {"Si": 14.81, "Al": 14.41, "Sc": 10.81, "O": 44.97, "N": 14.99}, "method": "A learned potential (a NEP fitted to r²SCAN) cooled 16 melts of about 400 atoms from 3699 K at 7 K/ps in LAMMPS. Anions were kept from pairing in the melts, and any percentage of N in the name is of the anions. The densities and neighbours are the potential's, at 300 K, over the 16 that stayed amorphous. The mean coordination counts the anions around a cation, which lie within 2.4 Å of Al, 2.75 Å of Sc and 2.1 Å of Si, or 0.1 Å more for nitrogen. The neighbours are counted in the same way. The rest are means over small cells, which the potential quenched faster. r²SCAN in the DFT code relaxed the atoms without spin, in a cell whose volume the potential had set, and HSE06 was run on the result. A gap lies between a cell's highest filled and lowest empty levels at Γ, so tail and defect states count. The formation energy is from the elements' crystals and O₂ and N₂ molecules, with no correction. The quench is many orders of magnitude faster than any real melt's, and the glass has no hydrogen or pores, so a deposited film may be denser or lighter. This composition may crystallise, unmix or lose nitrogen when it is really melted.", "check_against_measurements": {"summary": "This method's density was compared with 56 measurements on bulk silicate, aluminate and oxynitride glasses, of which 23 were new after the potential's last refit. It was 4% low on average and 11% low at worst, in the only glass with Ta, and a change between two glasses was off by 3.7% (root mean square). Only one glass had Ti, and every one with nitrogen also had Mg, Sr, Sc, Y or La. The number density is the same quantity over the known mean mass, so it has the same errors. No deposited film was compared, and nor was any gap, formation energy or coordination number.", "properties": {"density": {"bar": "met", "least_change_taken_as_resolved": "8%"}, "number density": {"bar": "met", "least_change_taken_as_resolved": "8%"}}}, "density_g_per_cm3": {"mean": 3.054, "standard_error": 0.007}, "atoms_per_nm3": {"mean": 82.816, "standard_error": 0.181}, "mean_coordination": {"mean": 4.589, "standard_error": 0.01}, "formation_energy_ev_per_atom": {"mean": -2.68, "standard_error": 0.007}, "r2scan_gap_ev": {"mean": 3.413, "standard_error": 0.163}, "hse06_gap_ev": {"mean": 4.489, "standard_error": 0.135}, "each_glass_density_g_per_cm3": [3.099, 3.002, 3.034, 3.027, 3.035, 3.022, 3.048, 3.058, 3.059, 3.059, 3.078, 3.022, 3.07, 3.079, 3.068, 3.096], "neighbours": {"Al": {"O": {"number": 3.28, "distance_angstrom": 1.824}, "N": {"number": 1.041, "distance_angstrom": 1.899}}, "Sc": {"O": {"number": 4.586, "distance_angstrom": 2.178}, "N": {"number": 1.159, "distance_angstrom": 2.267}}, "Si": {"O": {"number": 2.34, "distance_angstrom": 1.653}, "N": {"number": 1.666, "distance_angstrom": 1.719}}}, "small_cells": {"asked": 6, "relaxed": 6, "with_hse06": 6, "whose_relaxation_ended_early": 0, "with_crystalline_order": 0}, "run_times": ["a learned potential's quench at 7 K/ps in LAMMPS, 4 melts to a run, 4 runs (397 to 402 atoms): 4,383 to 4,477 s each on 4 vCPUs (AMD EPYC).", "a learned potential's quench of 6 small cells in LAMMPS (80 atoms): 299 s on 4 vCPUs (AMD EPYC).", "r²SCAN relaxation, 6 runs (80 atoms): 32 to 200 s each on 16 vCPUs (AMD EPYC).", "r²SCAN single point, 6 runs (80 atoms): 7 to 13 s each on 16 vCPUs (AMD EPYC).", "HSE06 single point, 6 runs (80 atoms): 13 to 39 s each on 16 vCPUs (AMD EPYC)."]}